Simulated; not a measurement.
{"what": "Modifying a surface, as before an etch: O replaced by 2 Br, on bare bixbyite In₂O₃(111)", "coverage": "1 exchange in the cell, which is 0.6 per nm², or 1 for each (1×1) cell of the unreconstructed face", "series": "The coverage changes, through 1, 3, 6, 9 and 12 in the cell.", "method": "Plane-wave PAW DFT in our DFT code, with a smooth cutoff centred on 570 eV, a Γ-centred 2×2 mesh, a dipole correction, and Gaussian smearing of 0.02 eV, extrapolated to zero. Slabs and gases were relaxed in r²SCAN+rVV10. RPBE, rev-vdW-DF2 and HSE06 are single points on the r²SCAN+rVV10 structures and lattice, and of those only rev-vdW-DF2 has dispersion. The cell keeps the untreated lattice, so a modified layer can be strained. Energies have no zero-point, thermal or spin–orbit terms, and none is a barrier. Each slab's energy had a search for lower electronic states, spin-polarised ones included (a lighter one in HSE06). Each gas is the lowest of a few shapes, in each functional's own lowest spin, which needn't be the measured ground state.", "starting_surface": "In₄₈O₇₂, over 177.7 Å². The slab was cut from the bulk crystal, with 3 trilayers, of which the lowest is held. Its back is bare and relaxed.", "search": "Basin hopping with short anneals, on the learned potentials PET-MAD-XS and PET-MAD-S (1.6), which have no spin, tried 6,297 structures, with the added atoms on the surface, in its bonds and beneath it. The lowest structures with other added elements were also tried here, first on a learned potential. The surface's own atoms could move, but none was added or lost beyond the exchange, which fixes only the net composition. A structure didn't count if a molecule had come off, if two like added atoms had bonded, if one lay among the held atoms, or if it stood over 6 Å above the starting top. DFT calculated 16 of them and relaxed 6, with PET-MAD-S choosing the optimiser's steps. The lowest in this cell needn't be the real surface's form, nor one that it can reach.", "known_errors": "This surface's values haven't been checked against measurements. On elemental metals, r²SCAN+rVV10 overbound 14 measured adatoms by a mean 12% of their bonds (0.41 eV), and RPBE erred by 5%. Against nine measured enthalpies of reactions among main-group gases, the bare electronic energies were off by a mean 2% (0.16 eV) in r²SCAN+rVV10, 8% in RPBE, 5% in rev-vdW-DF2 and 2% in HSE06. Against four of tungsten's fluorides, which also lack spin–orbit coupling, r²SCAN+rVV10 overbound by a mean 7% (0.9 eV). Removal energies haven't been checked against measurements, and aren't etch rates. They can jump by several eV between coverages, with how well the hole heals. Of about 1,600 whose remaining atoms another calculation also reached, a fifth were over 10% lower with the rest in its lowest known form. RPBE's removal energies can be far below the others'. In one test each on Si, TiN and HfO₂, relaxing the slabs in RPBE at its own volume raised them by 1, 5 and 19% (up to 0.65 eV), which closed under a fifth of that difference. A second search, twice as hard and from another seed, ended over 0.05 eV a cell above or below the first in 3 of 78 plain overlayers, and in 33 of 76 rebuilt layers. Those 33 differed by a median 3% of the mean reaction energy (0.04 eV), and four by over 10%. On the same structures and one k-point, VASP differed from our DFT code by a mean 0.7% in both 173 reaction energies (0.01 eV) and 100 removal energies (0.03 eV).", "lowest_structure_in_r²SCAN+rVV10": "The added atoms lie on the surface, and break none of its back bonds.", "reaction_energies_eV (negative is downhill)": [{"reaction": "O(surface) + 2 HBr(g) → 2 Br(surface) + H₂O(g)", "mean_from_the_starting_surface": {"r²SCAN+rVV10": -3.65, "RPBE": -2.53, "rev-vdW-DF2": -3.2, "HSE06": -3.29}, "methods_on_its_sign": "they agree"}, {"reaction": "O(surface) + Br₂(g) → 2 Br(surface) + 1/2 O₂(g)", "mean_from_the_starting_surface": {"r²SCAN+rVV10": -2.22, "RPBE": -1.12, "rev-vdW-DF2": -1.66, "HSE06": -1.76}, "methods_on_its_sign": "they agree"}], "the_modified_layer": {"about": "All in r²SCAN+rVV10, as means over each group. For the surface's own atoms, two numbers are the values before and after the modification. Bonds are judged by distance. A back bond joins two of the starting surface's atoms, other than H and terminal groups, and counts as broken once it's 25% longer or another atom has gone into it. ICOHP (more negative for a stronger covalent bond, and not a bond energy) and the bond order ICOBI come from our DFT code's own, still provisional projection, and compare only between bonds of the same elements. Bader's charges are left out where their basins are in doubt. Löwdin's depend on the projection, and show only trends.", "added_atoms": [{"atoms": "1 Br, bonded to 3 In", "height_over_those_Å": 1.93, "Bader_charge_e": -0.56, "Löwdin_charge_e": -0.13, "Br–In": {"length_Å": 2.847, "range_Å": [2.69, 2.93], "ICOHP_eV": -2.47, "ICOBI": 0.37}}, {"atoms": "1 Br, bonded to 2 In", "height_over_those_Å": 1.9, "Bader_charge_e": -0.61, "Löwdin_charge_e": -0.23, "Br–In": {"length_Å": 2.83, "range_Å": [2.8, 2.86], "ICOHP_eV": -2.68, "ICOBI": 0.4}}], "lowest_and_highest_added_atom_over_the_starting_top_Å": [0.88, 1.0], "mean_distance_to_the_nearest_like_added_atom_Å": {"Br": 7.15}, "the_surface's_atoms": [{"atoms": "5 In, bonded to 1 Br of the added atoms", "rise_Å": -0.01, "Bader_charge_e": [1.91, 1.89], "change_of_Löwdin_charge_e": -0.08, "back_bonds_an_atom": {"before": 5.4, "kept": 4.8, "lost_in_the_exchange": 0.6}, "kept_back_bonds": {"to": "O", "length_Å": [2.183, 2.166], "ICOHP_eV": [-3.55, -3.66], "ICOBI": [0.438, 0.445]}}], "broken_back_bonds_in_the_cell": 0}, "levels_eV": {"about": "The edges are the highest filled and lowest empty levels on the mesh, from the vacuum over the top face. The whole slab's are often states of its untreated back, so the upper half's take only levels with a third or more of their weight above about the starting slab's middle, and can jump by 1 eV or more as a level crosses that share. They are a thin slab's, which may be surface states, and aren't the bulk's ionisation energy or electron affinity.", "edges": {"r²SCAN+rVV10": {"before": {"whole_slab": [-6.5, -5.09], "upper_half": [-6.5, -5.09]}, "after": {"whole_slab": [-6.72, -5.28], "upper_half": [-6.77, -5.28]}}, "HSE06": {"before": {"whole_slab": [-7.18, -4.8], "upper_half": [-7.18, -4.8]}, "after": {"whole_slab": [-7.42, -5.01], "upper_half": [-7.47, -5.01]}}}, "rise_of_the_vacuum_level_over_the_held_atoms'_potential": {"r²SCAN+rVV10": 0.23, "RPBE": 0.23, "rev-vdW-DF2": 0.19, "HSE06": 0.26}}, "other_structures": {"others_that_r²SCAN+rVV10_relaxed_to_within_0.01_to_0.2_eV_a_cell": 2, "some_with_other_sites_or_bonds (which needn't be the next lowest)": [{"r²SCAN+rVV10_energy_above_this_one_eV_a_cell": 0.15, "added_atoms": "2 Br bonded to 3 In. Broken bonds of the surface's own: 0."}, {"r²SCAN+rVV10_energy_above_this_one_eV_a_cell": 0.85, "added_atoms": "2 Br bonded to 3 In. Broken bonds of the surface's own: 4. New ones: 3."}]}, "structure": {"about": "Relaxed in r²SCAN+rVV10, in Cartesian Å, and without its 58 deepest atoms.", "cell": [[14.324, 0.0, 0.0], [-7.162, 12.405, 0.0], [0.0, 0.0, 27.0]], "added": ["Br 1.82 11.52 10.95", "Br -5.35 11.22 10.82"], "others": ["O 5.42 11.44 9.94", "O 0.05 1.99 9.90", "O 10.89 2.28 9.63", "O 3.68 1.85 9.56", "O 6.91 8.27 9.52", "O 5.52 5.28 9.48", "O 8.98 4.97 9.47", "O 7.00 2.14 9.46", "O -1.92 4.99 9.44", "O 3.82 8.23 9.44", "O -1.81 11.58 9.42", "In 10.95 0.15 9.15", "In 5.21 3.20 9.08", "In 7.34 6.27 9.07", "In 8.97 2.87 9.07", "In 14.19 0.06 9.03", "In 1.79 2.72 8.97", "In 7.23 0.01 8.96", "In 8.62 9.36 8.91", "In 5.34 9.60 8.86", "In -1.57 2.97 8.85", "In 3.69 6.25 8.85", "In 10.73 6.04 8.83", "In -3.64 12.33 8.73", "In 2.10 9.15 8.67", "In -0.32 6.05 8.62", "In -1.77 9.66 8.60", "O 1.54 6.98 8.60", "O -1.93 7.59 8.57", "O 0.32 10.20 8.40", "O 3.23 4.22 8.35", "O 9.22 7.45 8.30", "O 9.10 0.76 8.22", "O -3.91 10.19 8.14", "O 0.34 4.03 8.09", "O 3.52 10.68 8.08", "O 1.66 0.79 7.94", "O 7.21 10.58 7.92", "O 12.61 0.96 7.89", "O 5.51 3.12 6.98", "O 7.10 6.07 6.98", "O 8.86 3.27 6.97", "O 6.83 0.07 6.75", "O 3.81 6.45 6.72", "O 10.86 5.88 6.69", "O 5.22 9.05 6.60", "O -1.94 3.40 6.58", "O -3.25 12.38 6.55", "O 1.92 8.99 6.49", "O -0.31 6.29 6.49", "O -1.63 9.54 6.46", "In 3.79 4.28 6.19", "In 8.71 1.14 6.17", "In 8.97 6.95 6.16", "In 0.30 10.45 6.13", "In 1.75 6.93 6.12", "In -2.05 7.44 6.11", "In 3.58 10.34 5.98", "In -0.01 4.14 5.97", "In -3.60 10.32 5.96", "In 7.16 4.14 5.96"]}, "run_times": ["r²SCAN+rVV10 relaxation of the starting surface in our DFT code, with other functionals' single points (120 atoms): 1,735 s on 16 vCPUs (Intel Xeon).", "r²SCAN+rVV10 relaxations of a gas in our DFT code, with other functionals' single points, 4 runs (2 to 3 atoms): 143 to 800 s each on 8 vCPUs (AMD EPYC).", "relaxations with the treatment undone, on the learned potential PET-MAD-S (1.6): 144 s on 16 vCPUs (AMD EPYC 9755).", "HSE06 single points in our DFT code, from r²SCAN+rVV10's states (120 atoms): 53 s on one H200.", "basin hopping on the learned potentials PET-MAD-XS and PET-MAD-S (1.6), 2 runs (121 atoms): 904 to 1,688 s each on 16 vCPUs (AMD EPYC).", "r²SCAN+rVV10 relaxations of a coverage's candidates in our DFT code, with other functionals' single points (121 atoms): 3,375 s on 16 vCPUs (Intel Xeon).", "relaxations with a learned potential, and not DFT (121 atoms): 1 s on one shared H100.", "a look for atoms to remove, on the learned potential PET-MAD-S (1.6): 1 s on 16 vCPUs (AMD EPYC).", "HSE06 single points in our DFT code, from r²SCAN+rVV10's states (121 atoms): 3,079 s on 32 vCPUs (Intel Xeon)."]}